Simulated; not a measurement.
{"formula": "NaLiHfBr6", "space_group": "P-31c", "property": "spin–orbit splittings at the band edges", "method": {"name": "r²SCAN with spin–orbit coupling", "program": "dft", "known_error": "In our tests on 11 semiconductors with no atom heavier than tellurium, r²SCAN's split-off energies were typically 5% under the measured ones (in Carrier and Wei, arXiv:cond-mat/0403409), while its gaps are usually too narrow, and its spin splittings have had only one test against measurement (Sakano et al., arXiv:1205.3005)."}, "notes": ["The bands, and so the gap, were made self-consistent with spin–orbit coupling, with no atom moved.", "The crystal has an inversion, which with time reversal keeps every level twofold, so no band's spins are split.", "Coordinates of k are in the reciprocal axes of the conventional cell.", "The remaining notes are on the crystal's structure and ground state.", "The gap of a halide in r²SCAN+rVV10 is typically 25 to 35% too narrow, by our tests.", "With spin–orbit coupling a gap in r²SCAN+rVV10 is usually too narrow, so it needn't be nearer the real one than the gap without."], "structure": {"cell": {"a": 6.779, "c": 12.695}, "sites": [["Na", "2b", 0, 0, 0], ["Li", "2c", "1/3", "2/3", 0.25], ["Hf", "2d", "2/3", "1/3", 0.25], ["Br", "12i", 0.0102, 0.3609, 0.6315]], "relaxed_in": "r²SCAN+rVV10", "starting_structure": "a calculated one from the Alexandria database"}, "values": {"r²SCAN_gap_without_the_coupling_eV": 3.63, "r²SCAN_gap_with_the_coupling_eV": 3.45, "valence_top_at": "Γ", "conduction_bottom_at": "near k = (0.46, 0.06, 0.33)", "valence_spin_splitting_meV": 0, "valence_spin_splitting_coefficient_α_eV_Å": 0, "conduction_spin_splitting_meV": 0, "conduction_spin_splitting_coefficient_α_eV_Å": 0}, "ground_state": {"method": "r²SCAN+rVV10", "program": "dft", "energy_above_hull_meV_per_atom": 8, "magnetic_order": "none"}, "notes_on_the_results": {"notes": ["Without the coupling, neither edge is a threefold level that lies clear of the other bands, so no split-off energy is given."]}, "run_times": {"this_property": ["r²SCAN single point, 2 runs (18 atoms): 18 s (32 k-points) and 28 s (75 k-points) on 4 vCPUs (Intel Xeon).", "r²SCAN single point with band energies (18 atoms, 32 k-points, bands at 26 k-points): 5 s on 16 vCPUs (AMD EPYC).", "r²SCAN single point with band energies (18 atoms, 32 k-points, bands at 19 k-points): 19 s on 4 vCPUs (Intel Xeon).", "r²SCAN+SOC single point with band energies (18 atoms, 32 k-points, with a search for the band edges over many further k-points): 23 s on 16 vCPUs (Intel Xeon).", "Together these used 12 vCPU-minutes."]}}